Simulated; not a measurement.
{"formula": "Ca2PtScO6", "space_group": "P2_1/c", "property": "magnetic ground state among collinear orders", "method": {"name": "r²SCAN", "program": "dft", "known_error": "On oxides and halides that come out as metals without a U in our tests, it told rightly whether a magnet has a net moment or is an antiferromagnet in 25 of 44, and gave moments to 32 of 38 that have no magnetic order. Its competing phases and elements may have used one too. Put on one zero, their energies agreed within 0.13 meV per atom in nine of ten, but about one magnetic run in fifty ended in another state."}, "notes": ["The moments are spins alone, and a site's is that within a sphere whose radius is about 0.4 of its atom's shortest bond.", "A label such as O1 counts that element's sites, in the structure's order.", "The values with spin–orbit coupling rest on a further run, with no atom moved and the spins started along c. All the others leave it out.", "Without a U, r²SCAN can turn an insulating oxide or halide with moments into a metal.", "r²SCAN can give a metal moments that are too large, or that the real one lacks, and can choose the wrong order."], "caution": "Some of these results are doubtful; see the notes after them.", "values": {"magnetic_order": "ferromagnetic", "kind_of_order_is_decided_in_this_method": true, "net_moment_μB_per_formula_unit": 1.0, "magnetisation_T": 0.098, "site_moments_μB": {"Pt": 0.32, "O1": 0.11, "O2": 0.09, "O3": 0.09}, "spin_polarisation_at_fermi_level_percent": -90, "whole_band_gap_of_the_insulating_spin_eV": 2.58, "with_spin_orbit": {"sizes_of_spin_moments_μB": {"Pt": 0.0}, "net_spin_moment_μB_per_formula_unit": 0.0}, "without_it_on_the_same_k_points": {"sizes_of_spin_moments_μB": {"Pt": 0.32}, "net_spin_moment_μB_per_formula_unit": 1.0}, "list_of_orders": [{"order": "parallel spins", "energy_meV_per_magnetic_atom": 0}, {"order": "spins opposed in all of the Pt–Pt pairs at 5.45 Å, none at 5.51 Å and all at 5.53 Å", "energy_meV_per_magnetic_atom": 8.6}, {"order": "spins opposed in half of the Pt–Pt pairs at 5.45 Å, half at 5.51 Å and none at 5.53 Å", "energy_meV_per_magnetic_atom": 10.6}, {"order": "spins opposed in none of the Pt–Pt pairs at 5.45 Å, half at 5.51 Å and half at 5.53 Å", "energy_meV_per_magnetic_atom": 13.6}]}, "structure": {"cell": {"a": 5.45, "b": 5.619, "c": 9.486, "beta": 124.8}, "sites": [["Ca", "4e", 0.2362, 0.0551, 0.7501], ["Pt", "2a", 0, 0, 0], ["Sc", "2d", 0.5, 0, 0.5], ["O", "4e", 0.1414, 0.2094, 0.4497], ["O", "4e", 0.2432, 0.6979, 0.4502], ["O", "4e", 0.3387, 0.0307, 0.2434]], "relaxed_in": "r²SCAN", "starting_structure": "a calculated one from the Alexandria database"}, "ground_state": {"method": "r²SCAN", "program": "dft", "energy_above_hull_meV_per_atom": 17}, "notes_on_the_results": {"notes": ["By their coarse meshes of k-points, the list's energies can be several meV off.", "The polarisation is averaged over about 0.1 eV, and is negative since it favours the minority spin.", "This is the lowest state found from ten collinear starts. The list's distances and energies, per Pt, are from rougher runs with fewer k-points, on the structure relaxed from parallel spins. With the two compared states relaxed and with the full k-points, the best other state lies 9.6 meV per Pt higher. The list leaves out further states, from +14.4 up.", "It is a half-metal, with its gap in the majority spin. The polarisation's average reaches an edge of that gap, so the polarisation isn't a half-metal's 100% in the other spin, and the crystal may only be near one.", "Its states at the Fermi level have no value with spin–orbit coupling, since the ground state and the further runs with it and without it don't all have the same net moment, which may or may not be the coupling's doing.", "The moments vanish in a run with spin–orbit coupling, so the magnetic order that is given may exist only without it."]}}